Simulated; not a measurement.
{"formula": "C6H8O4", "space_group": "P-1", "property": "spin–orbit splittings at the band edges", "method": {"name": "r²SCAN with spin–orbit coupling", "program": "dft", "known_error": "In our tests on 11 semiconductors with no atom heavier than tellurium, r²SCAN's split-off energies were typically 5% under the measured ones (in Carrier and Wei, arXiv:cond-mat/0403409), while its gaps are usually too narrow, and its spin splittings have had only one test against measurement (Sakano et al., arXiv:1205.3005)."}, "notes": ["The bands, and so the gap, were made self-consistent with spin–orbit coupling, with no atom moved.", "The crystal has an inversion, which with time reversal keeps every level twofold, so no band's spins are split.", "Coordinates of k are in the reciprocal axes of the conventional cell.", "The remaining notes are on the crystal's structure and ground state.", "In a crystal of molecules, the gap in r²SCAN+rVV10 was typically 35 to 45% narrower than by G₀W₀ in our tests."], "values": {"r²SCAN_gap_without_the_coupling_eV": 3.43, "r²SCAN_gap_with_the_coupling_eV": 3.43, "valence_top_at": "zone-boundary point k = (0, 0.5, −0.5)", "conduction_bottom_at": "near k = (0.01, 0.5, −0.21)", "valence_spin_splitting_meV": 0, "valence_spin_splitting_coefficient_α_eV_Å": 0, "conduction_spin_splitting_meV": 0, "conduction_spin_splitting_coefficient_α_eV_Å": 0}, "structure": {"cell": {"a": 3.706, "b": 5.499, "c": 8.214, "alpha": 101.32, "beta": 101.84, "gamma": 102.47}, "sites": [["C", "2i", 0.1003, 0.3026, 0.1797], ["C", "2i", 0.0994, 0.1231, 0.0204], ["C", "2i", 0.3283, 0.7314, 0.3449], ["H", "2i", 0.0441, 0.7376, 0.3577], ["H", "2i", 0.2657, 0.1985, 0.9385], ["H", "2i", 0.4819, 0.683, 0.4568], ["H", "2i", 0.4851, 0.9125, 0.3289], ["O", "2i", 0.0591, 0.7545, 0.7125], ["O", "2i", 0.3018, 0.5414, 0.1908]], "relaxed_in": "r²SCAN+rVV10", "starting_structure": "a measured one from the Crystallography Open Database"}, "ground_state": {"method": "r²SCAN+rVV10", "program": "dft", "energy_above_hull_meV_per_atom": 246, "magnetic_order": "none"}, "notes_on_the_results": {"notes": ["Without the coupling, neither edge is a threefold level that lies clear of the other bands, so no split-off energy is given.", "The remaining notes are on the crystal's structure and ground state.", "Its volume ends 8% smaller than in the measured structure from which it began. The calculation leaves out thermal and zero-point expansion.", "Another structure of this formula, a measured one (COD 2016736) in space group P2_1/c, made of separate C₆H₈O₄ molecules whose atoms are bonded differently, lies 78 meV per atom below the crystal."]}, "run_times": {"this_property": ["r²SCAN single point (18 atoms, 72 k-points): 8 s on 4 vCPUs (AMD EPYC).", "r²SCAN single point (18 atoms, 280 k-points): 11 s on 16 vCPUs (AMD EPYC).", "r²SCAN single point with band energies, 2 runs (18 atoms, 72 k-points): 7 s (bands at 39 k-points) and 9 s (bands at 251 k-points) on 16 vCPUs (AMD EPYC).", "r²SCAN single point with band energies (18 atoms, 72 k-points, bands at 30 k-points): 9 s on 4 vCPUs (AMD EPYC).", "r²SCAN+SOC single point with band energies (18 atoms, 72 k-points, with a search for the band edges over many further k-points): 12 s on 16 vCPUs (AMD EPYC).", "Together these used 12 vCPU-minutes."]}}